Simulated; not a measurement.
{"formula": "SrAg2GeSeS3", "space_group": "P1", "property": "piezoelectric response", "method": {"name": "r²SCAN, from the Berry phases and stresses of strained cells, the Born charges and the vibrations at Γ, at 0 K", "program": "dft", "known_error": "In our tests of r²SCAN on three crystals like wurtzite, d₃₃ was 2 to 20% from the measured one, and a soft crystal's coefficients, or those whose electrons' and atoms' parts largely cancel, can be much further off."}, "notes": ["The coefficients are the independent ones of one domain, in Voigt's notation, with x along a and y in the plane of a and b. e is for a held strain, and d for a free crystal. Both change sign in the inverted crystal.", "The remaining notes are on the crystal's structure and ground state.", "r²SCAN puts Cu's and Ag's filled d levels too high, so such a compound's gap is typically 0.6 to 1.1 eV too narrow, and can close."], "values": {"largest_longitudinal_e_C_per_m2": 0.4, "largest_longitudinal_d_pC_per_N": 11.7, "largest_shear_d_pC_per_N": 20.6, "size_of_hydrostatic_d_pC_per_N": 2.8, "largest_longitudinal_g_mV_m_per_N": 78.6, "largest_thickness_coupling_k2_percent": 1.6, "largest_shear_thickness_coupling_k2_percent": 3.7, "largest_clamped_film_e31f_C_per_m2": 0.38, "largest_harvesting_figure_GPa": 1.0, "e_C_per_m2": {"e11": -0.06, "e12": 0.19, "e13": 0.1, "e14": 0.07, "e15": 0.01, "e16": -0.04, "e21": 0.05, "e22": -0.1, "e23": 0.2, "e24": -0.06, "e25": -0.03, "e26": 0.01, "e31": -0.1, "e32": -0.01, "e33": 0.36, "e34": 0.08, "e35": -0.01, "e36": -0.12}, "d_pC_per_N": {"d11": -3.5, "d12": 4.0, "d13": 1.7, "d14": 4.8, "d15": -1.1, "d16": -3.0, "d21": 0.3, "d22": -4.4, "d23": 4.5, "d24": -2.1, "d25": -2.4, "d26": 0.0, "d31": -5.0, "d32": -3.1, "d33": 9.7, "d34": 8.2, "d35": -5.5, "d36": -11.0}}, "structure": {"cell": {"a": 6.221, "b": 6.255, "c": 6.255, "alpha": 111.7, "beta": 113.12, "gamma": 103.1}, "sites": [["Ag", "1a", 0, 0, 0], ["Ag", "1a", 0.4048, 0.375, -0.0014], ["Sr", "1a", 0.205, 0.6921, 0.4932], ["Ge", "1a", 0.718, 0.2068, 0.5087], ["Se", "1a", 0.354, 0.8391, 0.1128], ["S", "1a", 0.0684, 0.1817, 0.5084], ["S", "1a", 0.6867, 0.5501, 0.4977], ["S", "1a", 0.7314, 0.22, 0.8741]], "relaxed_in": "r²SCAN", "starting_structure": "a calculated one from the Open Quantum Materials Database"}, "ground_state": {"method": "r²SCAN", "program": "dft", "energy_above_hull_meV_per_atom": 5, "magnetic_order": "none"}, "notes_on_the_results": {"notes": ["Elastic constants, with the atoms free and no field: C₁₁ = 69.2, C₁₂ = 32.6, C₁₃ = 38.9, C₂₂ = 62.4, C₂₃ = 37.1, C₃₃ = 78.3, C₄₄ = 19.5, C₅₅ = 18.2 and C₆₆ = 16.7 GPa, among others.", "The longitudinal e is largest in size along (x, y, z) = (0.05, 0.22, 0.97), at +0.40 C/m². Of that, +0.14 comes from the electrons with the atoms held, and +0.26 from the atoms' shifts.", "A plate's most nearly longitudinal thickness vibration has a coupling k² of up to 1.6%, with the plate's normal along (x, y, z) = (−0.05, 0.30, 0.95). Along it, the static permittivity with the cell held is 16.2, and the stiffness against stretching is 66 GPa. A shear thickness vibration's k² is up to 3.7%, with the normal along (x, y, z) = (0.53, 0.41, 0.74). Its motion is along (x, y, z) = (0.82, 0.03, −0.57), with an e of 0.26 C/m² in size and a stiffness at zero field of 14.2 GPa. The static permittivity along that normal is 13.9.", "In a film that its substrate holds in the plane, the transverse coefficient e₃₁,f, which is the charge on its faces for a stretch in the plane, is up to 0.38 C/m² in size, with the film's normal along (x, y, z) = (0.00, 0.21, 0.98). With that normal, e₃₁,f is −0.38 C/m² for a stretch along (x, y, z) = (0.73, 0.66, −0.14), against −0.15 for one across that. Of the −0.38, −0.09 comes from the electrons with the atoms held, and −0.29 from the atoms' shifts, to which the vibration at 77 cm⁻¹ (52% Sr, 15% Ag, 13% Ge and 12% S, by kinetic energy) gives −0.15. The harvesting figure e₃₁,f²/ε is up to 1.0 GPa, with the normal along (x, y, z) = (0.00, 0.18, 0.98), where the film's relative permittivity is 16.0.", "In size, the largest longitudinal d is 11.7 pC/N, along (x, y, z) = (−0.11, 0.26, 0.96). The largest voltage coefficient g of a plate with electrodes on its faces, which is d over the free crystal's permittivity, both along its normal, is 78.6 mV m/N, along (x, y, z) = (−0.09, 0.21, 0.97). The largest shear coefficient of any cut is 20.6 pC/N in size, with the field along (x, y, z) = (0.45, 0.45, 0.77), and the shear in a plane that contains the field. The hydrostatic coefficient, which is the polarisation that an equal pressure on all sides gives, is 2.8 pC/N in size."]}, "run_times": {"this_property": ["r²SCAN DFPT Γ-point phonons, permittivity and Born charges with their ground state (8 atoms, 5×5×5 k-mesh, 7×7×7 k-mesh for the density and further k-points of its own for the field's response): 4.5 min on 16 vCPUs (Intel Xeon).", "r²SCAN single point with Berry-phase polarisation, 13 runs (8 atoms, 8×8×8 k-mesh): 17 to 57 s each on 16 vCPUs, summing to 7.0 min.", "Together these used 3.1 vCPU-hours."]}}